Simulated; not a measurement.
{"formula": "BaGd2Sc2O7", "space_group": "P4_2/mnm", "property": "lattice thermal conductivity", "of": {"temperature_K": 300}, "method": {"name": "the phonons' Boltzmann equation with three-phonon, four-phonon and isotope scattering but none by spins, and wave-like tunnelling between branches, on forces from r²SCAN", "program": "The DFT code, phono3py 4.13 and FourPhonon 1.3, with our own scripts for the force constants", "known_error": "Our test against measurement left out runs that failed such a check."}, "notes": ["The crystal is taken as perfectly ordered, and any mixing of its elements on one kind of site, as in a solid solution, would usually lower the conductivity, and greatly if their masses differ widely.", "Wavevectors q are in the reciprocal axes of the conventional cell.", "The remaining notes are on the crystal's structure and ground state.", "The gap in r²SCAN is typically 20 to 30% too narrow, by our tests.", "r²SCAN can choose the wrong magnetic order, or give one to a crystal that really has none."], "caution": "Some of these results are doubtful; see the notes after them.", "structure": {"cell": {"a": 5.78, "c": 19.909}, "sites": [["Ba", "4f", 0.2387, 0.2387, 0], ["Gd", "8j", 0.2195, 0.2195, 0.1854], ["Sc", "8j", 0.2406, 0.2406, 0.3958], ["O", "4e", 0, 0, 0.0951], ["O", "4e", 0, 0, 0.3667], ["O", "4g", 0.2859, 0.7141, 0], ["O", "8h", 0, 0.5, 0.1171], ["O", "8j", 0.3207, 0.3207, 0.2876]], "relaxed_in": "r²SCAN", "starting_structure": "a calculated one from the Materials Project"}, "values": {"conductivity_W_per_m_K": null}, "ground_state": {"method": "r²SCAN", "program": "dft", "energy_above_hull_meV_per_atom": 0, "magnetic_order": "antiferromagnetic", "kind_of_order_is_decided_in_this_method": false}, "notes_on_the_results": {"notes": ["The conductivity isn't settled, since the mesh of phonons is too coarse for it.", "The solution itself came to 3.54 W/(m K), as a mean over directions. That and the figures below may be far off, and count as no values. The force constants were fitted to the forces in 30 randomly displaced supercells, with Born charges found by perturbation theory with PBEsol, on the crystal as relaxed in that.", "By direction, the solution came to 3.57 W/(m K) in the plane of a and b, and 3.47 along c. These values by direction aren't settled, since the mesh of phonons is too coarse for them.", "The forces are those of the antiferromagnetic state that was calculated, at 0 K. Its spins then have less symmetry than the crystal, so the fit averages the force constants over their domains, and misses the harmonic forces by 0.4%. Heat that the spins carry is left out, and so is their scattering of phonons. That scattering would lower the lattice's part, above all where the spins are disordered. In our test at 300 K, MnF₂, MnO and MnTe, and NiO and Fe₂O₃ with a U, came out at 0.7 to 1.4 times their measured conductivities, but Cr₂O₃ at 3.4 times.", "The heat capacity is 2.45 MJ/(m³ K). In displacements as large as classical thermal motion's, the cubic forces are 14% of the harmonic ones. The strongest bonds set that figure, which says little of a loosely held atom. Over all the modes, most of which carry little heat, the phonons' widths are on average 3.1% of their frequencies. Four-phonon collisions make 5% of the scattering of those that carry the heat.", "Half of the heat is carried by phonons below 46 cm⁻¹, and nine tenths below 212, in a spectrum that reaches 715. Half is carried by free paths of over 51 nm, in modes that hold 0.41% of the heat capacity. Half is carried by phonons that are faster than 2.9 km/s, and half by those that live longer than 17 ps. These medians follow whichever modes still carry the heat, so more scattering can raise them.", "By frequency, in steps of 50 cm⁻¹ from zero, the shares of the heat are 51, 33, 3, 3, 3, 2 and 2%, with 4% above 350. By branch, counted from the lowest at each wavevector, the first 6 carry 23, 27, 11, 7, 3 and 7%, and the other 138 together 22%.", "These are the 8 modes with the largest shares of the heat on this mesh of 75 wavevectors, each with its number of equivalent wavevectors, its frequency, speed and lifetime, and their joint share: branch 2 at q = (1/5, 0, 0), ×4, 40 cm⁻¹, 3.2 km/s, 31 ps, 8.8%; branch 2 at q = (1/5, 0, 1/3), ×8, 43 cm⁻¹, 2.9 km/s, 20 ps, 7.4%; branch 1 at q = (1/5, 0, 1/3), ×8, 41 cm⁻¹, 2.8 km/s, 20 ps, 7.1%; branch 3 at q = (0, 0, 1/3), ×2, 33 cm⁻¹, 5.9 km/s, 42 ps, 6.9%; branch 1 at q = (1/5, 0, 0), ×4, 39 cm⁻¹, 3.0 km/s, 24 ps, 5.9%; branch 1 at q = (0, 0, 1/3), ×2, 19 cm⁻¹, 3.4 km/s, 80 ps, 4.5%; branch 2 at q = (0, 0, 1/3), ×2, 19 cm⁻¹, 3.4 km/s, 80 ps, 4.5%; branch 6 at q = (1/5, 0, 1/3), ×8, 71 cm⁻¹, 3.4 km/s, 7.2 ps, 3.7%. The modes nearest Γ also stand for the longer waves that the mesh misses, so their shares, and those of the lowest frequencies, depend on the mesh.", "It would be 4% higher without four-phonon scattering, 1% higher with one isotope of each element, and the same by relaxation times, which treat every collision as resisting the flow. Tunnelling between modes gives 19% of it, or 0.68 W/(m K), which is left out of the shares of the heat above. Our own correction for the longest sound waves, which phono3py's mesh samples poorly, gives 12% of the conductivity. In grains of 100 nm, whose walls scatter every phonon, it is 2.51 W/(m K), or 71% as much. That includes 0.68 W/(m K) of tunnelling, which was calculated again with the walls' scattering added to the modes' widths. Of the heat in those grains, tunnelling aside, half is carried below 61 cm⁻¹ and nine tenths below 290, and the lowest three branches carry 48%. Tunnelling isn't calculated again for the mean values without four-phonon scattering and with one isotope of each element, but is held at 0.68 W/(m K).", "By the fitted force constants, the lowest optical mode at Γ is 53 cm⁻¹, moving the atoms mostly perpendicular to c, with 76% of its kinetic energy on Gd and 14% on O; and the lowest mode of the waves that double the cell, at Z, is 29 cm⁻¹, moving the atoms mostly perpendicular to c, with 50% of its kinetic energy on Gd, 21% on Ba, 16% on O and 13% on Sc. Under 40 cm⁻¹ the fit can be off by tens of cm⁻¹, and can hide a weak instability. A mode can be low because its atoms are heavy, so these shares needn't show which atom is held most loosely.", "A separate calculation of its harmonic spectrum, by frozen waves, found no imaginary mode at its own wavevectors.", "The remaining notes are on the crystal's structure and ground state.", "The magnetic order is undecided, since the lowest states are too close to rank with confidence.", "The gap depends on the order: in r²SCAN and on the same k-points, another state, with a net moment of 3.5 μB per formula unit, has a gap that is 0.07 eV narrower."]}, "run_times": {"this_property": ["Drawing of randomly displaced supercells: 5 s on 4 vCPUs (AMD EPYC).", "r²SCAN single point, 34 runs (spin-polarised): from 40 s (144 atoms, 3 k-points) to 4.7 min (240 atoms, 3 k-points) on 16 vCPUs (AMD EPYC), summing to 73 min.", "PBEsol single point, 2 runs (48 atoms, spin-polarised): 14 s (16 k-points) and 53 s (80 k-points) on 16 vCPUs (AMD EPYC).", "PBEsol relaxation (48 atoms, 16 k-points, spin-polarised, 7 steps): 36 s on 16 vCPUs (AMD EPYC).", "PBEsol single point with band energies, 3 runs (48 atoms, 80 k-points, spin-polarised): from 45 s (bands at 15 k-points) to 99 s (bands at 58 k-points) on 16 vCPUs (AMD EPYC), summing to 3.6 min.", "PBEsol DFPT permittivity and Born charges with their ground state (48 atoms, 16 k-points, further k-points of its own for the field's response, spin-polarised): 2.9 min on 16 vCPUs (AMD EPYC).", "phono3py and FourPhonon, phonon Boltzmann transport with three-phonon scattering and randomly sampled four-phonon processes, after a fit of force constants to given forces (48 atoms, 75 three-phonon q-points): 8.3 min on 16 vCPUs (AMD EPYC).", "Together these used 24 vCPU-hours."]}}